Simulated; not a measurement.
{"formula": "Fr2S2", "space_group": "Immm", "property": "lattice thermal conductivity", "of": {"temperature_K": 600}, "method": {"name": "the phonons' Boltzmann equation by relaxation times, with three-phonon and isotope scattering, and wave-like tunnelling between branches, on forces from r²SCAN+rVV10", "program": "The DFT code and phono3py 4.13, with our own scripts for the force constants", "known_error": "In our tests near 300 K, some in PBEsol, crystals that were too anharmonic for this method or had imaginary modes came out at 0.3 to 4 times the measured value."}, "notes": ["Fr is taken as one isotope, and the defects that radioactive decay leaves in a real crystal, which lower its conductivity, are left out.", "Wavevectors q are in the reciprocal axes of the conventional cell.", "The vibrations are calculated without spin–orbit coupling, which can shift them with such heavy atoms.", "The remaining notes are on the crystal's structure and ground state.", "Nearly all the compounds of Fr from which the hull is built are copies of like elements' compounds, so a missing competing phase is likelier than usual.", "The gap in r²SCAN+rVV10 is typically 20 to 30% too narrow, by our tests."], "caution": "Some of these results are doubtful; see the notes after them.", "structure": {"cell": {"a": 5.124, "b": 7.603, "c": 8.94}, "sites": [["Fr", "4i", 0, 0, 0.2556], ["S", "4g", 0, 0.361, 0]], "relaxed_in": "r²SCAN+rVV10", "starting_structure": "a guess, made by putting other elements into another crystal's structure, with its cell estimated from like compounds, by learned potentials and a fit to DFT's volumes"}, "values": {"conductivity_W_per_m_K": null}, "ground_state": {"method": "r²SCAN+rVV10", "program": "dft", "energy_above_hull_meV_per_atom": 9, "magnetic_order": "none"}, "notes_on_the_results": {"notes": ["The conductivity isn't settled, since the fitted force constants give imaginary phonons, among them a long sound wave of 2i cm⁻¹ at q = (1/13, 0, 0) (in the Brillouin zone of Immm), moving the atoms mostly along c, with 87% of its kinetic energy on Fr and 13% on S, which may be the fit's error or a real instability.", "With the imaginary modes simply left out, phono3py gives 0.54 W/(m K) at 600 K, as a mean over directions, with principal values from 0.44 to 0.73. That is by relaxation times and tunnelling, and without four-phonon scattering. It may be far off, and counts as no value. In our test in DFT, five real crystals with modes of up to 110i cm⁻¹ came out at 0.3 to 1.9 times their measured conductivities.", "In its harmonic spectrum, by frozen waves, a mode at Γ or on the zone's boundary is too soft, beside the calculation's noise, to be sure of its frequency or that it's real.", "The remaining notes are on the crystal's structure and ground state.", "The crystal lies 9 meV per atom above another structure of this formula, one built by analogy with a form of NaS, in space group P6_3/mmc."]}, "run_times": {"this_property": ["Drawing of randomly displaced supercells: 1 s on 4 vCPUs (AMD EPYC).", "r²SCAN+rVV10 single point, 86 runs: from 33 s (20 atoms, 12 k-points) to 2.6 min (32 atoms, 16 k-points) on 16 vCPUs, summing to 97 min.", "r²SCAN+rVV10 single point, 46 runs: from 1.7 min (16 atoms, 9 k-points) to 4.8 min (24 atoms, 6 k-points) on 4 vCPUs (Intel Xeon), summing to 2.0 h.", "r²SCAN DFPT permittivity and Born charges with their ground state (4 atoms, 96 k-points, 384-point k-mesh for the field's response in a reduced basis, 896-point k-mesh for the sum of the electric susceptibility): 5.0 min on 4 vCPUs (Intel Xeon).", "phono3py, harmonic phonons, after a fit of force constants to given forces (4 atoms, 4,114 q-points): 11 s on 16 vCPUs (AMD EPYC).", "phono3py, phonon Boltzmann transport by relaxation times with three-phonon scattering, after a fit of force constants to given forces (4 atoms, 4,114 q-points): 6.5 min on 16 vCPUs (AMD EPYC).", "Together these used 36 vCPU-hours."]}}